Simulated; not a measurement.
{"formula": "SrAl2O4", "space_group": "P2_1", "property": "band gap under pressure", "method": {"name": "r²SCAN, from cells of slightly less and more volume with the shape and atoms relaxed, at 0 K", "program": "dft", "known_error": "In our tests of r²SCAN on nine mostly stiff crystals without moments, the gap's dE/d ln V was on average 1.0 eV from the measured one and its dE/dP 7 meV per GPa, though a soft crystal's error per GPa can be many times that."}, "notes": ["The remaining notes are on the crystal's structure and ground state.", "The gap in r²SCAN is typically 20 to 30% too narrow, by our tests."], "values": {"gap_slope_with_pressure_meV_per_GPa": 67.5, "gap_slope_with_log_volume_eV": -5.76, "least_direct_gap_slope_with_log_volume_eV": -5.08, "hydrostatic_bulk_modulus_GPa": 85.3}, "structure": {"cell": {"a": 5.163, "b": 8.809, "c": 8.446, "beta": 93.5}, "sites": [["Sr", "2a", 0.1991, 0, 0.0302], ["Sr", "2a", 0.2515, 0.993, 0.4898], ["Al", "2a", 0.2001, 0.3229, 0.3199], ["Al", "2a", 0.2224, 0.3247, 0.7081], ["Al", "2a", 0.2711, 0.6547, 0.2001], ["Al", "2a", 0.2882, 0.6619, 0.8099], ["O", "2a", 0.0626, 0.1983, 0.8284], ["O", "2a", 0.0977, 0.8275, 0.7941], ["O", "2a", 0.1015, 0.5092, 0.7323], ["O", "2a", 0.1182, 0.275, 0.513], ["O", "2a", 0.344, 0.5027, 0.3283], ["O", "2a", 0.3537, 0.6064, 0.0082], ["O", "2a", 0.4085, 0.1769, 0.2686], ["O", "2a", 0.4367, 0.8218, 0.264]], "relaxed_in": "r²SCAN", "starting_structure": "a measured one from the Crystallography Open Database"}, "ground_state": {"method": "r²SCAN", "program": "dft", "energy_above_hull_meV_per_atom": 0, "band_gap_eV": 4.92, "magnetic_order": "none"}, "notes_on_the_results": {"notes": ["With 2% less and more volume (steps of 0.02 in ln V), and the shape and atoms relaxed, the pressure changes by +1.76 and −1.66 GPa, which is a bulk modulus of 85.3 GPa. Each 1% of volume changes a by 0.21%, b by 0.36% and c by 0.43%, and the angles too.", "The r²SCAN gap changes by +117 meV when squeezed and by −113 meV when stretched, so dE/d ln V is −5.76 eV and dE/dP is 67.5 meV per GPa.", "The least direct gap changes by +102 meV when squeezed and by −101 meV when stretched, so its dE/d ln V is −5.08 eV and its dE/dP is 59.5 meV per GPa."]}, "run_times": {"this_property": ["r²SCAN relaxation in a fixed cell, 7 runs (28 atoms, 108 k-points): from 35 s (3 steps) to 3.4 min (6 steps) on 16 vCPUs, summing to 13 min.", "r²SCAN single point with band energies, 3 runs (28 atoms, 24 k-points, bands at 56 k-points): 37 to 44 s each on 16 vCPUs, summing to 2.0 min.", "Together these used 4.1 vCPU-hours."]}}